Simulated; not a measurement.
{"formula": "CeAm2TaO6", "space_group": "P2_1/c", "property": "relaxed structure and formation energy", "method": {"name": "r²SCAN+U (U = 1 eV on Ce)", "program": "dft", "known_error": "On oxides and halides of Ce and uranium in our tests, it missed measured formation enthalpies by 0.04 eV per atom on average."}, "notes": ["One compound that might be among its lowest competing phases, Ce₅Am₁₁O₂₄ (structure by analogy, space group P1, with 40 atoms in its primitive cell), went uncalculated, so the energy above the hull may be too low.", "DFT took every step of the relaxation. No distortion of lower symmetry was looked for, except any that an order of spins or orbitals brings, so the crystal may be unstable against one.", "The values with spin–orbit coupling rest on a further run, with no atom moved and the spins started along c. All the others leave it out.", "The hull is built from a list of measured and predicted phases of these elements, in the same method. Most of those were relaxed by a learned potential and then loosely by DFT, which in a few left the potential's cell as it was.", "The energies of the metals with a U, and of O₂, F₂ and Cl₂, each have a shift that is fitted to measured formation enthalpies.", "The density takes Am's mass number as 243.", "A label such as O1 counts that element's sites, in the structure's order.", "Nearly all the compounds of Am from which the hull is built are copies of like elements' compounds, so a missing competing phase is likelier than usual.", "A partly filled 5f shell has several states in r²SCAN, and a calculation can end in one that is up to 0.1 eV per atom above the lowest, with another gap and another ranking of the magnetic orders. In our tests against measurement, r²SCAN bound trivalent americium too weakly, by about 0.8 eV for each Am atom, and tetravalent by 0.4. So it can make americium divalent where it really isn't.", "The moments on americium are the spins alone, without the orbital moment. In trivalent americium, the usual kind, the orbital moment cancels the spin, so americium may really have no moment.", "Americium has no stable isotope, so this crystal is radioactive.", "The electrons with a U may settle in several states, and this is the lowest that a search found in this cell. The moment on Ce is the spin alone, without the orbital moment, which opposes the spin and is usually larger.", "Its two gaps alone don't show whether spin–orbit coupling has inverted the bands.", "The formation energy isn't corrected for spin–orbit coupling.", "With spin–orbit coupling a gap in r²SCAN+U is usually too narrow, unless the bands are inverted, so it needn't be nearer the real one than the gap without.", "r²SCAN+U can choose the wrong magnetic order, or give one to a crystal that really has none."], "caution": "Some of these results are doubtful; see the notes after them.", "structure": {"cell": {"a": 5.844, "b": 6.027, "c": 10.157, "beta": 124.52}, "sites": [["Ce", "2a", 0, 0, 0], ["Am", "4e", 0.2694, 0.0521, 0.7499], ["Ta", "2d", 0.5, 0, 0.5], ["O", "4e", 0.1617, 0.0399, 0.2757], ["O", "4e", 0.2845, 0.6855, 0.0573], ["O", "4e", 0.3891, 0.227, 0.0659]], "relaxed_in": "r²SCAN+U (U = 1 eV on Ce)", "before_relaxation": {"source": "a guess, made by putting other elements into another crystal's structure, with its cell estimated from like compounds, by learned potentials and a fit to DFT's volumes", "space_group": "P2_1/c", "cell": {"a": 5.909, "b": 6.051, "c": 10.273, "beta": 124.88}, "sites": [["Ce", "2a", 0, 0, 0], ["Am", "4e", 0.2653, 0.0527, 0.7482], ["Ta", "2d", 0.5, 0, 0.5], ["O", "4e", 0.1619, 0.0423, 0.2739], ["O", "4e", 0.2804, 0.6858, 0.0547], ["O", "4e", 0.3868, 0.2258, 0.0653]]}}, "values": {"formation_energy_eV_per_atom": -3.342, "energy_above_hull_meV_per_atom": 22, "band_gap_eV": 0.86, "gap_is_direct": false, "least_direct_gap_eV": 0.94, "density_g_per_cm3": 10.18, "volume_Å3_per_atom": 14.74, "magnetic_order": "antiferromagnetic", "kind_of_order_is_decided_in_this_method": false, "net_moment_μB_per_formula_unit": 0.0, "band_gap_with_spin_orbit_eV": 0.42, "dimensions_of_bonding": 3, "is_polar": false, "nearest_neighbours_Å": {"Ta–O": 2.0, "Ce–O": 2.37, "Am–O": 2.44}, "neighbours": {"Ce": "6 O (2 at 2.37, 2 at 2.40 and 2 at 2.41 Å) [CeO₆ octahedron, angles 86 to 94°]", "Am": "8 O (6 at 2.44 to 2.71 and 2 at 3.06 to 3.07 Å) [1 more O at 3.52 Å]", "Ta": "6 O (2 at 2.00, 2 at 2.01 and 2 at 2.02 Å) [TaO₆ octahedron]", "O1": "1 Ta at 2.01 Å, 1 Ce at 2.41 Å and 2 Am at 2.44 and 2.59 Å", "O2": "1 Ta at 2.00 Å, 1 Ce at 2.37 Å and 3 Am (1 at 2.47, 1 at 2.71 and 1 at 3.07 Å)", "O3": "1 Ta at 2.02 Å, 1 Ce at 2.40 Å and 3 Am (1 at 2.47, 1 at 2.69 and 1 at 3.06 Å)"}, "shortest_distances_of_other_pairs_Å": {"Am–Ta": 3.42, "Ce–Am": 3.42}, "lowest_mixture_of_other_formulas": [{"formula": "Am3TaO6", "space_group": "P2_1/c", "share_of_atoms": 0.556, "formation_energy_eV_per_atom": -3.236, "structure_is_by_analogy": true}, {"formula": "Ce3TaO7", "space_group": "Cmcm", "share_of_atoms": 0.367, "formation_energy_eV_per_atom": -3.746, "structure_is_from": "the Materials Project"}, {"formula": "AmO", "space_group": "P6_3mc", "share_of_atoms": 0.067, "formation_energy_eV_per_atom": -2.901, "structure_is_by_analogy": true}, {"formula": "Ta", "space_group": "P-42_1m", "share_of_atoms": 0.011, "formation_energy_eV_per_atom": -0.01, "lies_below_the_elements_reference": true, "structure_is_from": "the Materials Project"}], "energy_above_that_mixture_meV_per_atom": 22}, "notes_on_the_results": {"notes": ["Through its 6 O, Ce shares faces with 2 Am, edges with 4 Am, and corners with 2 Am and 6 Ta. Through its 8 O, Am shares faces with 1 Ce and 1 Ta, edges with 2 Ce, 4 Am and 2 Ta, and corners with 1 Ce, 6 Am and 1 Ta. Through its 6 O, Ta shares faces with 2 Am, edges with 4 Am, and corners with 6 Ce and 2 Am.", "The formation energy is relative to Ce's fitted energy, distorted double hcp Am (antiferromagnetic in r²SCAN, unlike the real metal), bcc Ta and O₂'s fitted energy.", "Another structure of this formula, one built by analogy with a form of Ba₂CeTaO₆, in space group C2/m, lies 15 meV per atom above the crystal.", "The relaxed crystal is itself among the listed phases, one built by analogy with a form of Eu₂HoTaO₆.", "The magnetic order is undecided, since the lowest states are too close to rank with confidence.", "Occupations of the f shells' natural orbitals, out of 1 for each spin, with U = 1 eV on Ce: Ce, majority 0.99, 0.04 × 3, 0.01 × 3 and minority 0.03 × 3, 0.01 × 3, 0.00.", "The band gap is indirect, from the zone-boundary point k = (0, 0.5, 0.5) to Γ. The least direct gap lies at Γ. r²SCAN puts the filled 5f levels of americium too high and the empty ones too low, so the real gap may be much wider than r²SCAN's, as it was by 1.5 to 2 eV in our tests of three dioxides. Here k is in the reciprocal axes of the conventional cell."]}, "run_times": {"relaxation_and_ground_state": ["r²SCAN+U single point, 4 runs (20 atoms, spin-polarised): from 1.9 min (24 k-points, light settings) to 3.5 min (36 k-points) on 4 vCPUs (Intel Xeon), summing to 10 min.", "r²SCAN+U single point, 27 runs (spin-polarised): from 44 s (20 atoms, 64 k-points, light settings) to 5.4 min (20 atoms, 144 k-points) on 16 vCPUs (Intel Xeon), summing to 51 min.", "r²SCAN+U search for the lowest filling of the orbitals, 2 runs (20 atoms, 8 k-points, spin-polarised, light settings): 92 s to 2.7 min each on 4 vCPUs (Intel Xeon).", "r²SCAN+U relaxation (20 atoms, 72 k-points, spin-polarised, 6 steps): 4.5 min on 16 vCPUs (Intel Xeon).", "r²SCAN+U single point with band energies, 3 runs (20 atoms, spin-polarised): from 1.7 min (36 k-points, bands at 14 k-points) to 8.2 min (144 k-points, bands at 239 k-points) on 16 vCPUs (Intel Xeon), summing to 15 min.", "r²SCAN+U+SOC single point with band energies, 2 runs (20 atoms, 36 k-points): 8.1 min (bands at 14 k-points) and 49 min (with a search for the band edges over many further k-points) on 16 vCPUs (Intel Xeon).", "Together these used 35 vCPU-hours."]}}